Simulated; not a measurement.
{"formula": "Tl3Tm2YS6", "space_group": "C2/m", "property": "effective masses", "method": {"name": "r²SCAN+rVV10 without spin–orbit coupling or phonons, as the bare bands' conductivity masses, averaged over each edge's carriers at 300 K", "program": "Our DFT code and BoltzTraP2 26.3.1", "known_error": "We have no test with 4f electrons in the core, and in our tests against HSE06 with spin–orbit coupling, r²SCAN's mean masses were 8% off for the electrons of 12 semiconductors and 13% off for the holes of nine, which were mostly too light."}, "notes": ["A carrier's mass is the harmonic mean over directions.", "The distance to the next band is the least at one k-point, among the states within 0.1 eV of the edge.", "Spin–orbit coupling on its heavy atoms can change the masses markedly.", "Real 4f levels, which are left out, can lie within the gap, and then take the place of a band edge.", "Coordinates of k are in the reciprocal axes of the conventional cell.", "The remaining notes are on the crystal's structure and ground state.", "Tm is calculated as trivalent, with its 4f electrons held in the core, so their moment and levels are left out. Its PAW file is pslibrary's, regenerated with an added f projector that was set by agreement with VASP.", "Tm's empty 4f level may really lie below the conduction band, and narrow the gap.", "The gap in r²SCAN+rVV10 is typically 20 to 30% too narrow, by our tests.", "With spin–orbit coupling a gap in r²SCAN+rVV10 is usually too narrow, so it needn't be nearer the real one than the gap without.", "The ground state's values with spin–orbit coupling are our DFT code's without it, plus the changes that VASP finds in r²SCAN, since our DFT code can't add it with our PAW files that hold 4f electrons in the core."], "caution": "The crystal's structure or ground state is in some doubt; see the notes after the results.", "structure": {"cell": {"a": 6.839, "b": 11.846, "c": 7.802, "beta": 106.99}, "sites": [["Tl", "2a", 0, 0, 0], ["Tl", "4g", 0, 0.334, 0], ["Tm", "4h", 0, 0.1667, 0.5], ["Y", "2d", 0, 0.5, 0.5], ["S", "4i", 0.2284, 0, 0.6973], ["S", "8j", 0.2349, 0.3312, 0.6982]], "relaxed_in": "r²SCAN+rVV10", "starting_structure": "a calculated one from the Alexandria database"}, "values": {"electron_mass_mₑ": 0.89, "electron_masses_by_direction_mₑ": {"normal to the ab plane": 0.66, "along b": 1.1, "along a": 1.1}, "electron_density_of_states_mass_mₑ": 1.9, "effective_density_of_conduction_states_at_300_K_per_cm3": 6.7e+19, "conduction_bottom_at": "zone-boundary point k = (0, 1, 0)", "distance_to_the_next_conduction_band_eV": 0.28, "hole_mass_mₑ": 0.36, "hole_masses_by_direction_mₑ": {"normal to the ab plane": 0.19, "along b": 0.64, "along a": 0.64}, "hole_density_of_states_mass_mₑ": 0.42, "effective_density_of_valence_states_at_300_K_per_cm3": 6.7e+18, "valence_top_at": "zone-boundary point k = (0, 0, 0.5)", "distance_to_the_next_valence_band_eV": 1.02}, "ground_state": {"method": "r²SCAN+rVV10", "program": "our DFT code", "energy_above_hull_meV_per_atom": 1, "magnetic_order_without_4f_moments": "none"}, "notes_on_the_results": {"notes": ["The remaining notes are on the crystal's structure and ground state.", "The ground state's band edges weren't searched for again with spin–orbit coupling, so its gap with that may be too wide."]}, "run_times": {"this_property": ["Our DFT code, r²SCAN+rVV10 single point with band energies, 6 runs (12 atoms, 32 k-points): from 11 s (bands at 287 k-points) to 27 s (bands at 265 k-points) on 16 vCPUs, summing to 98 s.", "BoltzTraP2, band interpolation and Boltzmann transport (12 atoms, 3 bands, 668 irreducible k-points): 33 s on 4 vCPUs (AMD EPYC).", "Together these used 28 vCPU-minutes."]}}